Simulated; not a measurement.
{"step": "SiH3SiH* → SiH3* + SiH*", "face": "C54-TiSi₂(111)", "about": "Part of a network of reactions for the thermal atomic layer deposition of TiSi2 on itself. The slab was cut from the crystal at rev-vdW-DF2's lattice (a = 4.805, b = 8.267, c = 8.541 Å), and is 6.9 Å thick, with its lowest 42% of atoms held and Si outermost. In rev-vdW-DF2 it had the lowest surface energy of 26 endings of 9 low-index faces that aren't polar, each in its smallest cell, at chemical potentials midway between those of the film's equilibria with its two neighbouring solids. In rev-vdW-DF2's tests of this slab with Cl, CO and an adatom, a finer k-mesh than the energies' moved an energy of adsorption by up to 0.01 eV (1.1%), a wider cell (where the site was the same) by 0.006 eV (0.5%), and more held layers by 0.04 eV (3.5%), where the percentages are of those energies' mean size. The film is taken to be this form of the crystal, though it may grow in another, or be amorphous.", "method": "Plane-wave PAW DFT in our DFT code. rev-vdW-DF2 made the structures and vibrations, from starts that learned potentials proposed, and r²SCAN+rVV10, optB88-vdW and RPBE are single points on those structures. optB88-vdW is close kin to rev-vdW-DF2, so their agreement shows little, and RPBE has no dispersion, so it binds large fragments too weakly. A star marks what is adsorbed. Each fragment is alone in its cell on a clean face, where a film that grows is crowded and rough. Energies are electronic, with no zero-point energy unless they say so. The slab is Ti24Si48, with its lowest 30 atoms held, in a cell of 1.36 nm² by 22.5 Å, with a dipole correction. Its k-mesh is 2×2 shifted for structures and 3×3 for energies, which are extrapolated from a Gaussian smearing of 0.2 eV. Each energy had a search for lower electronic states. rev-vdW-DF2's also tested for a magnet, and the other methods have spin only where it found one. Wavenumbers are with the slab held still, so by the reduced mass the stretch of a bond to one of its atoms is too low, by up to about half where that atom is much the lighter. Reactants and products are each at their lowest found, and apart, from runs that aren't among those timed here. Atoms count as bonded within 1.22 times the sum of their covalent radii plus 0.1 Å, and hollows of different stacking aren't told apart.", "search": "The learned potential PET-MAD began 18 scans and 40 guesses with the bonds half made, and refined the lowest, which it also tried at 24 other places. Another learned potential climbed from 32 copies of the lowest tops. DFT tried 3 of the lowest paths, and a lower one may exist. Moves between sites and conformers are taken to be faster than the step. One calculator jumped between all these structures, which is the likely cause of any warning on its trajectory's energy.", "known_errors": ["Against 15 barriers of small molecules on Ru, Rh, Ir and NiAl, derived from measurements (three are those of functionals that match molecular beams, one of them RPBE), the mean absolute error was 0.41 eV (46% of the mean size) in rev-vdW-DF2, 0.50 (55%) in r²SCAN+rVV10, 0.35 (39%) in optB88-vdW and 0.16 (18%) in RPBE. On average rev-vdW-DF2 put the 7 from the gas 0.56 eV (77%) too low, the 5 splittings on the surface 0.29 eV (31%) too low and the 3 recombinations 0.28 eV (22%) too high. In rev-vdW-DF2, 29 differences between them of over 0.2 eV (0.87 on average) were 58% off, and 86% had the right sign. So rev-vdW-DF2 missed our pass mark (0.2 eV and 25%, with differences under 50% off and 85% right in sign). RPBE met it. Trends between faces are barely tested. No measured case had a halogen, a precursor or a large ligand, or was on Mo or a silicide.", "A random 162 steps were searched again on PET-MAD alone, about three times as hard and from another seed. In rev-vdW-DF2 its top was over 0.1 eV lower (about 14% of a typical barrier) in 24, and that much higher in 11. Only 10 of the lower ones were converged saddles that lead to the products, and those were at most 0.5 eV lower.", "As a test of the program alone, VASP made r²SCAN+rVV10 single points on the same structures for 1099 steps of smaller fragments without spin. Its barriers differed from our DFT code's by a mean 0.004 eV (0.6% of their mean size), and by at most 0.03."], "outcome": "The top is a saddle that was converged on DFT's forces, with a negative curvature along its mode. DFT relaxations from its two sides gave the structures before and after it. Those could stop at 0.05 eV/Å, so either may be a shelf and no true minimum.", "top_above_the_reactants_eV": {"rev-vdW-DF2": 0.3, "r²SCAN+rVV10": 0.28, "optB88-vdW": 0.52, "RPBE": 0.53, "range": "0.25 eV, 61% of their mean size (0.24 eV without RPBE)"}, "reaction_energy_eV": {"rev-vdW-DF2": -0.1, "r²SCAN+rVV10": -0.03, "optB88-vdW": 0.06, "RPBE": 0.14, "range": "0.24 eV, of values near zero (0.16 eV without RPBE)", "signs": "differ"}, "rates": {"about": "By transition-state theory, at kT/h over the highest in free energy of the top and the two sides, with no tunnelling, diffusion or count of equivalent paths. Where two fragments meet, a constant is per site, and is to be multiplied by both coverages. The adsorbate's atoms vibrate harmonically on a rigid slab, with imaginary modes and those under 50 cm⁻¹ raised to that, which understates the entropy of what is loosely bound.", "°C": [200, 300, 400], "forward": {"rev-vdW-DF2_zero_point_change_to_the_top_eV": -0.06, "rev-vdW-DF2_prefactor_over_the_top_at_300_°C_per_s": "3.3e+11", "log10_rate_constant_per_s": {"rev-vdW-DF2": [8.9, 9.4, 9.7], "r²SCAN+rVV10": [9.1, 9.6, 9.8], "optB88-vdW": [6.6, 7.4, 8.0], "RPBE": [6.5, 7.3, 8.0], "range": [2.6, 2.3, 1.8], "range_without_RPBE": [2.5, 2.2, 1.8]}}, "backward": {"rev-vdW-DF2_zero_point_change_to_the_top_eV": -0.06, "rev-vdW-DF2_prefactor_over_the_top_at_300_°C_per_s": "3.3e+12", "log10_rate_constant_per_s": {"rev-vdW-DF2": [8.9, 9.5, 10.0], "r²SCAN+rVV10": [9.7, 10.2, 10.6], "optB88-vdW": [8.2, 9.0, 9.5], "RPBE": [9.0, 9.6, 10.1], "range": [1.5, 1.2, 1.1], "range_without_RPBE": [1.5, 1.2, 1.1]}}}, "in_rev-vdW-DF2": {"apart": {"SiH3SiH*": "Si to 2 Si and 1 Ti", "SiH3*": "Si to 1 Si and 1 Ti; H to 1 Ti", "SiH*": "Si to 3 Si and 2 Ti"}, "along_the_path": {"before": {"eV_against_the_top_on_the_structures_mesh": -0.05, "parting_Si1–Si3_Å": 2.46, "bonded": "Si to 2 Si and 1 Ti; Si to 1 Si and 1 Ti; H to 1 Ti"}, "top": {"eV_against_the_top_on_the_structures_mesh": 0.0, "parting_Si1–Si3_Å": 2.6, "bonded": "Si to 2 Si and 2 Ti; Si to 1 Si and 1 Ti; H to 1 Ti"}, "after": {"eV_against_the_top_on_the_structures_mesh": -0.42, "parting_Si1–Si3_Å": 3.66, "bonded": "Si to 3 Si and 2 Ti; Si to 1 Si and 1 Ti; H to 1 Ti"}}, "at_the_top": {"bonds_to_the_slab_Å": {"Si1–Si(s)": [2.4, 2.4], "Si1–Ti(s)": [2.66, 2.84], "Si3–Si(s)": [2.46], "Si3–Ti(s)": [2.71], "H6–Ti(s)": [1.88]}, "own_bonds_Å": {"Si1–H2": 1.51, "Si1–Si3": 2.6, "Si3–H4": 1.51, "Si3–H5": 1.51, "Si3–H6": 1.69}, "bader_charge_e": -0.45, "bader_charges_e": {"Si1": 0.39, "H2": -0.6, "Si3": 1.57, "H4": -0.63, "H5": -0.63, "H6": -0.56}, "work_function_eV": {"clean": 4.68, "with_it": 4.64}, "d_band_centre_of_the_bonded_atoms_when_clean_eV": 1.1, "largest_move_of_a_slab_atom_Å": 0.22, "wavenumbers_cm-1": "82 106 171 197 249 287 390 422 449 500 598 684 911 1022 1310 2039 2052 2061", "structure_Å": "Si1 0.00 0.00 0.78; H2 0.75 0.13 2.08; Si3 -2.12 -1.30 1.51; H4 -1.32 -2.47 2.02; H5 -2.81 -0.74 2.73; H6 -3.54 -2.00 0.92; Ti(s) -0.30 -0.82 -1.74; Ti(s) -0.45 2.21 -0.95; Si(s) 1.64 0.84 -0.76; Si(s) -2.19 0.72 0.11; Ti(s) -3.33 -1.54 -0.89"}}, "doubts": ["Some of these results are doubtful; see the notes after them."], "notes_on_the_results": {"doubts": ["On a rigid slab the saddle has no imaginary mode, so its lowest one is left out of the rates."]}, "run_times": ["a search for a fragment's poses with the learned potential PET-MAD (78 atoms): 204 s on 16 vCPUs (AMD EPYC).", "a search for a step's saddles with the learned potential PET-MAD (78 atoms): 831 s on 16 vCPUs (Intel Xeon).", "rev-vdW-DF2 search for a saddle and its ends in our DFT code, with the learned potential PET-MAD choosing the steps (78 atoms): 834 s on 16 vCPUs (AMD EPYC).", "rev-vdW-DF2 relaxation of a slab in our DFT code (72 atoms): 25 s on 16 vCPUs (AMD EPYC).", "rev-vdW-DF2 single point on a slab in our DFT code, with a search for lower electronic states, 3 runs (72 to 78 atoms): 15 to 238 s each on 16 vCPUs (AMD EPYC).", "r²SCAN+rVV10 single point on a slab in our DFT code, with a search for lower electronic states, 2 runs (72 to 78 atoms): 68 to 127 s each on 16 vCPUs (AMD EPYC).", "optB88-vdW single point on a slab in our DFT code, with a search for lower electronic states, 2 runs (72 to 78 atoms): 23 to 55 s each on 16 vCPUs (AMD EPYC).", "RPBE single point on a slab in our DFT code, with a search for lower electronic states, 2 runs (72 to 78 atoms): 31 to 36 s each on 16 vCPUs (AMD EPYC).", "searches for saddles and their ends with a learned potential, and not DFT (78 atoms): 23 s on one shared H100.", "rev-vdW-DF2 force constants of an adsorbate by finite differences in our DFT code (78 atoms): 490 s on 16 vCPUs (AMD EPYC)."]}